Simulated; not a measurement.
{"formula": "Zn8Se7S", "space_group": "F-43m", "property": "point defect", "of": {"defect": "N on S's site"}, "method": {"name": "r²SCAN supercell at one k-point, searched from several starting structures in PBEsol, corrected for its size, and set against HSE06's band edges, with the energies of the states that are stable or nearly so from a larger supercell of 128 atoms", "program": "VASP 6.6.1, with our DFT code for the band edges and the permittivity, and pydefect 0.10.1 for the correction", "known_error": "Twenty-four acceptors' levels were 0.26 eV from measured ones on average, and mostly too deep; formation energies were 0.5 eV off for Schottky and Frenkel pairs, nearly all in halides, and a like calculation of neutral oxygen vacancies was 0.8 eV off; those tests had no larger supercell, with which 21 acceptors' error fell from 0.22 to 0.16 eV."}, "notes": ["Charges from +1 to −1 were calculated, in a supercell of 64 atoms whose images lie 11.3 Å apart. There, at one mean-value k-point, away from Γ, VASP relaxed eight defect structures with PBEsol, and then, with r²SCAN, the best at each charge that the defect held. A relaxation stops, often at its first step in the second functional, once it is predicted to gain under 4 meV more in the first or 8 meV in the second, and that gain is counted. One that runs out of steps may have up to 50 meV left. The size correction (after Kumagai and Oba) uses a static permittivity of 9.4.", "N₂ is taken as no richer than at 1000 K and 1 bar, and all else is at 0 K.", "The remaining notes are on the crystal's structure and ground state.", "The gap in r²SCAN is typically 20 to 30% too narrow, by our tests."], "caution": "Some of these results are doubtful; see the notes after them.", "values": {"host_band_gap_eV": 2.47, "stable_charges": [0, -1], "transition_levels": [{"charges": "0/-1", "above_valence_band_eV": 0.12, "below_conduction_band_eV": 2.35, "kind": "shallow acceptor"}], "formation_energy_with_fermi_level_at_valence_band_top_eV": {"+1": 3.22, "0": 2.75, "-1": 2.87}, "formation_energy_with_fermi_level_in_mid_gap_eV": 1.63, "growth_for_these_energies": {"favours_the_defect": "most", "chemical_potentials_from_elements_at_0_K_eV": {"N": -1.03, "S": -1.96}, "in_equilibrium_with": ["N₂ gas at 1000 K and 1 bar", "elemental Zn", "solid ZnSe from the Materials Project"]}}, "structure": {"cell": {"a": 11.264}, "sites": [["Zn", "16e", 0.1252, 0.1252, 0.1252], ["Zn", "16e", 0.6216, 0.6216, 0.6216], ["Se", "4a", 0, 0, 0], ["Se", "24g", 0.5006, 0.25, 0.25], ["S", "4b", 0.5, 0.5, 0.5]], "relaxed_in": "r²SCAN", "starting_structure": "an ordered model of a disordered alloy, made by putting other elements into a structure from the Materials Project or the Crystallography Open Database and relaxing it with the learned potential PET-OMat"}, "ground_state": {"method": "r²SCAN", "program": "our DFT code", "energy_above_hull_meV_per_atom": 5, "magnetic_order": "none"}, "notes_on_the_results": {"notes": ["Aligned by the mean electrostatic potential, HSE06's valence-band top lies 0.34 eV below r²SCAN's, and its conduction-band bottom 0.21 eV above r²SCAN's, whose gap is 1.91 eV with the supercell's settings. Unless it is said below, a deep level stays put while those edges move, so its depth changes by that edge's shift.", "With r²SCAN, VASP also relaxed the states that are stable or nearly so in a larger supercell, of 128 atoms whose images lie 15.9 Å apart, and corrected them likewise. That changed their energies by +0.07 eV at 0 and −0.01 eV at −1. The results include those changes, while the structures and any other state's energy are the first cell's. Counting from the valence-band top, the first cell alone gave (0/−1) shallow, about 0.12 eV from the valence-band top by a hydrogen-like model.", "The level (0/−1) is shallow: no deeper state of its hole was found by a search that began in PBEsol, and a hydrogen-like model with a calculated band mass of 0.75 free-electron masses binds it by roughly 0.12 eV. No positive state was found to be stable in the gap (though the crossing (+1/−1) lies only 0.18 eV inside the valence band).", "At a charge of −1, it has 4 Zn at 1.97 Å, where S had 4 Zn at 2.37 Å.", "At a charge of +1 it or the atoms near it can rearrange, but the best such structure that was found misses being stable by 0.48 eV where it comes nearest: it has 3 Zn at 2.03 Å and 1 Se at 2.02 Å, where S had 4 Zn at 2.37 Å (of which 1 Zn is now 4.18 Å away), and lies 1.1 Å off the site, and one Se atom has moved 1.0 Å towards the defect's site.", "These energies put the crystal 5 meV per atom above its competing phases of other formulas, which is within the functional's error, so it is taken as level with them, which narrows the chemical potentials' range or fixes them.", "Only the nearest neighbours are listed, so longer bonds may be left out. HSE06 often makes so wide a gap too narrow, by a few tenths of an eV or, in the widest, by over 2 eV, so levels may lie further from one edge or both than is given, and one just inside the true gap may be missed. The edges' error also passes into the formation energies of charged states, and of those with a shallow or localised carrier."]}, "run_times": {"this_property": ["Our DFT code, r²SCAN single point (16 atoms, 3×3×3 k-mesh): 11 s on 4 vCPUs (AMD EPYC).", "Our DFT code, HSE06 single point with band energies (16 atoms, 3×3×3 k-mesh, bands at 1 k-point): 40 s on 16 vCPUs (AMD EPYC).", "Our DFT code, r²SCAN single point with band energies (16 atoms, 4×4×4 k-mesh, bands at 4 k-points): 17 s on 4 vCPUs (AMD EPYC).", "Our DFT code, r²SCAN DFPT Γ-point phonons, permittivity and Born charges with their ground state (16 atoms, 4×4×4 k-mesh, further k-points of its own for the field's response): 63 s on 16 vCPUs (AMD EPYC).", "pydefect, finite-size charge corrections, 8 runs: 2 to 3 s each on 4 vCPUs (AMD EPYC), summing to 18 s.", "Its runs, timed or not, include those on the perfect crystal, and any on an element, but not those behind its hull of competing phases."]}}